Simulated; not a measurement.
{"material": "I4/mmm Hf₃Te₂(001) on Fd-3m ZrMo₂(100)", "family": "joints between two conductors", "design": {"substrate": "ZrMo2", "film": "Hf3Te2", "fit": 1}, "method": "One abrupt interface between two stoichiometric slabs in vacuum, at 0 K, with the film strained to the substrate. Indices are on the axes of each space group's standard setting. Each crystal was relaxed beforehand in r²SCAN+rVV10 in VASP. The learned potential PET-MAD ranked its faces and endings, and with D3 chose the arrangement, and but for magnetic metals and some other magnets set the film's thinning and inner displacements and each slab's far face, which DFT holds as they are. r²SCAN+rVV10 in our DFT code (PAW, 480 eV, dipole correction) relaxed up to 6 Å on each side of the interface, and the same atoms of each slab alone, for up to three pairs of endings. The values are those of the pair with the highest work of separation less the cost of its two cuts, which is the potential's less what the bare slabs gain in DFT.", "check_against_measurements": {"summary": "The works were compared with published values for 30 pairs. The 6 pairs of solid elements, whose values rest on estimated surface energies, were 0.27 J/m² off (root mean square), but the 24 of a metal on a carbide, nitride or boride, mostly measured as liquid drops and then raised by 28% (the median by which the solid metals' calculated surface energies exceed their liquids' measured surface tensions), were 1.3 J/m² too high on average, and their differences hardly beat predicting none (1.15 against 1.26 J/m²). The work functions of 41 faces, nearly all of elements, were 0.31 eV off, and 0.11 eV too low on average. Works between other compounds, and the distance, are unchecked. About a fifth of the library was added after this comparison: most of its magnets, ordered alloys and semimetals, every crystal of over 24 atoms, and those with Pr, Nd or a noble gas.", "properties": {"work of separation": {"bar": "missed, with an error in a change of 1.18 J/m², against a bar of 0.45 and 1.44 for predicting no change", "least_change_taken_as_resolved": "1.45 J/m²"}, "contact potential": {"bar": "missed, with an error in a change of 0.41 eV, against a bar of 0.30 and 0.82 for predicting no change", "least_change_taken_as_resolved": "0.45 eV"}}}, "warnings": ["Nothing tests how far the two crystals would react in time, or whether this interface could be grown. Other faces, endings or oxygen contents can give very different values."], "substrate": {"formula": "ZrMo2", "space_group": "Fd-3m", "lattice_lengths_A": [7.587, 7.587, 7.587], "face": "(100)", "cells_in_the_ending": 1, "outer_planes_before_relaxing": "Mo₂, Zr at 0.9 Å, Mo₂ at 1.9 Å, Zr at 2.8 Å", "on_the_relaxed_bare_face": "each element's outermost atom lies at a depth of 0.0 Å for Mo and 0.9 Å for Zr", "bare_work_function_eV": 3.75}, "film": {"formula": "Hf3Te2", "space_group": "I4/mmm", "lattice_lengths_A": [3.68, 3.68, 18.276], "face": "(001)", "cells_in_the_ending": 1, "outer_planes_before_relaxing": "Te, Hf at 1.3 Å", "on_the_relaxed_bare_face": "each element's outermost atom lies at a depth of 0.0 Å for Te and 1.3 Å for Hf", "note": "The lattice lengths are the unstrained crystal's, and the bare levels the strained film's.", "bare_work_function_eV": 4.19}, "fit": "2 cells of Hf₃Te₂(001) on 1 of ZrMo₂(100), with [110] along [011], in 28.8 Å² and 41 atoms; the film is strained by +3.1% and +3.1% in the plane and −1.8% along its normal", "values": {"work_of_separation_J_per_m2": 1.98, "shortest_distance_across_A": 2.77, "contact_potential_eV": 0.44}, "standard_errors": {}, "definitions": {"work_of_separation_J_per_m2": "The energy to part the interface into two relaxed slabs, with the film still strained.", "shortest_distance_across_A": "The shortest distance between an atom of the substrate and one of the film.", "contact_potential_eV": "The film's work function less the substrate's, on the bare faces that join."}, "search": ["the learned potential PET-MAD, with D3's dispersion, relaxed 32 placings of 2 pairs of endings, and has a work of separation of 2.20 J/m² for this one", "ZrMo₂ ends, before relaxing and in one cell of its face, in Mo₂, Zr at 0.9 Å, Mo₂ at 1.9 Å, Zr at 2.8 Å", "Hf₃Te₂ ends, before relaxing and in one cell of its face, in Te, Hf at 1.3 Å"], "other_endings": ["in the same DFT with ZrMo₂ ending in Zr, Mo₂ at 0.9 Å, Zr at 1.9 Å, Mo₂ at 2.8 Å, which ranks 0.06 J/m² behind: contact potential +0.67 eV and work of separation 1.94 J/m², with a bare work function of 3.52 eV for ZrMo₂ and Te–Mo nearest across (its joined cell's furthest atom, of Zr, moved 0.32 Å)"], "bonding": "shortest distance across 2.77 Å (Te–Mo, the film's atom first); contacts within 1.17 times their covalent radii and 0.7 Å of both atoms' shortest: Te–Mo 13.9 per nm² at 2.77 Å, Te–Zr 3.5 per nm² at 3.02 Å", "structure": {"cell_A": [[5.365, 0.0, 0.0], [0.0, 5.365, 0.0], [0.0, 0.0, 43.2]], "symbols": "Zr Mo Mo Zr Mo Mo Zr Mo Mo Zr Mo Mo Zr Mo Mo Zr Mo Mo Zr Mo Mo Te Hf Hf Hf Te Te Hf Hf Hf Te Te Hf Hf Hf Te Te Hf Hf Hf Te", "substrate_atoms": 21, "positions_from_the_learned_potential_A": [[0.04, 2.69, 7.33], [2.69, 1.25, 8.1], [2.7, 4.12, 8.1], [0.01, 5.36, 8.98], [1.35, 2.68, 9.91], [4.03, 2.68, 9.9], [2.69, 0.0, 10.84], [0.0, 4.03, 11.77], [0.0, 1.33, 11.77], [2.68, 2.68, 12.72], [4.02, -0.0, 13.67], [1.34, -0.0, 13.67], [0.0, 2.69, 14.61], [2.69, 1.34, 15.57], [2.69, 4.03, 15.57], [5.36, 0.0, 16.48], [1.36, 2.68, 17.4], [4.03, 2.68, 17.45], [2.65, 0.01, 18.34], [0.01, 4.07, 19.25], [0.0, 1.29, 19.26], [4.03, 2.68, 35.87], [4.03, 0.0, 34.58], [4.03, 2.68, 32.93], [4.03, 0.0, 31.27], [4.02, 2.68, 29.98], [4.02, 0.0, 26.93], [4.03, 2.69, 25.64], [3.99, 0.0, 23.99], [4.19, 2.68, 22.28], [3.84, 5.36, 21.13], [1.34, 0.0, 35.87], [1.34, 2.68, 34.58], [1.35, 0.0, 32.93], [1.35, 2.69, 31.27], [1.34, 0.0, 29.98], [1.34, 2.68, 26.93], [1.34, 0.0, 25.64], [1.38, 2.69, 23.98], [1.2, 5.36, 22.28], [1.54, 2.68, 21.07]], "relaxed_positions_A": [[0.04, 2.69, 7.33], [2.69, 1.25, 8.1], [2.7, 4.12, 8.1], [0.01, 5.36, 8.98], [1.35, 2.68, 9.91], [4.03, 2.68, 9.9], [2.69, 0.0, 10.84], [0.0, 4.03, 11.77], [0.0, 1.33, 11.77], [2.68, 2.68, 12.72], [4.02, 0.0, 13.67], [1.34, 0.0, 13.67], [0.0, 2.68, 14.61], [2.68, 1.33, 15.56], [2.68, 4.03, 15.56], [5.35, 0.0, 16.49], [1.36, 2.68, 17.42], [4.02, 2.68, 17.46], [2.66, 0.0, 18.41], [-0.0, 4.07, 19.25], [-0.0, 1.29, 19.25], [4.01, 2.68, 35.96], [4.01, -0.0, 34.67], [4.01, 2.68, 33.02], [4.01, -0.0, 31.37], [4.01, 2.68, 30.08], [4.01, -0.0, 27.02], [4.01, 2.68, 25.73], [3.98, -0.0, 24.06], [4.17, 2.68, 22.31], [3.86, 5.36, 21.18], [1.33, -0.0, 35.96], [1.33, 2.68, 34.67], [1.33, -0.0, 33.02], [1.33, 2.68, 31.37], [1.32, -0.0, 30.08], [1.32, 2.68, 27.02], [1.33, -0.0, 25.73], [1.34, 2.68, 24.05], [1.2, 5.36, 22.31], [1.52, 2.68, 21.1]], "largest_force_eV_per_A": 0.025}, "run_times": ["structure search with the learned potential PET-MAD and D3 (41 atoms): 81 s on 16 vCPUs (AMD EPYC).", "r²SCAN+rVV10 relaxation of a slab in our DFT code, 5 runs (20 to 41 atoms): 21 to 161 s each on 16 vCPUs (AMD EPYC, Intel Xeon).", "r²SCAN+rVV10 single point of a slab in our DFT code, 5 runs (20 to 41 atoms): 17 to 102 s each on 16 vCPUs (AMD EPYC, Intel Xeon)."]}